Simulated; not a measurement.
{"formula": "Ag4Br5F2", "space_group": "C2/m", "property": "relaxed structure and formation energy", "method": {"name": "r²SCAN+rVV10", "program": "dft", "known_error": "On layered crystals in our tests, it missed measured formation enthalpies by 0.08 eV per atom and volumes by 1.9% on average. Its competing phases and elements may have used any of our builds. Put on one zero, their energies agreed within 0.13 meV per atom in nine of ten, but about one magnetic run in fifty ended in another state."}, "notes": ["A learned potential took the relaxation's first steps, and DFT finished it. No distortion of lower symmetry was looked for, except any that an order of spins or orbitals brings, so the crystal may be unstable against one.", "The hull is built from a list of measured and predicted phases of these elements, in the same method. Most of those were relaxed by a learned potential and then loosely by DFT, which in a few left the potential's cell as it was.", "In our tests the cohesive energies of 22 transition metals missed by 0.4 eV per atom on average, and a compound carries its elements' errors in proportion.", "The states at the Fermi level are averaged over about 0.1 eV.", "A label such as Ag1 counts that element's sites, in the structure's order.", "The formation energy is relative to fcc Ag, solid Br₂ and F₂ molecules.", "Without a U, r²SCAN+rVV10 can turn an insulating oxide or halide with moments into a metal.", "r²SCAN+rVV10 can give a metal moments that are too large, or that the real one lacks, and can choose the wrong order."], "structure": {"cell": {"a": 13.011, "b": 3.721, "c": 10.584, "beta": 97.35}, "sites": [["Ag", "4i", 0.2082, 0, 0.661], ["Ag", "4i", 0.3669, 0, 0.0567], ["Br", "2a", 0, 0, 0], ["Br", "4i", 0.155, 0, 0.35], ["Br", "4i", 0.431, 0, 0.3342], ["F", "4i", 0.2224, 0, 0.8949]], "relaxed_in": "r²SCAN+rVV10", "before_relaxation": {"source": "a calculated one from the Alexandria database", "space_group": "P-1", "cell": {"a": 3.793, "b": 6.697, "c": 11.789, "alpha": 81.61, "beta": 88.21, "gamma": 75.52}, "sites": [["Ag", "2i", 0.2268, 0.5787, 0.6774], ["Ag", "2i", 0.3677, 0.263, 0.057], ["Br", "1a", 0, 0, 0], ["Br", "2i", 0.1581, 0.6904, 0.3414], ["Br", "2i", 0.3909, 0.1403, 0.3281], ["F", "2i", 0.2215, 0.5625, 0.8963]]}}, "values": {"formation_energy_eV_per_atom": -0.611, "energy_above_hull_meV_per_atom": 8, "cohesive_energy_eV_per_atom": 2.6, "band_gap_eV": 0.0, "states_at_fermi_level_per_eV_per_atom": 0.45, "unenhanced_sommerfeld_coefficient_mJ_per_K2_per_mol_of_atoms": 1.05, "density_g_per_cm3": 5.68, "volume_Å3_per_atom": 23.1, "magnetic_order": "antiferromagnetic", "kind_of_order_is_decided_in_this_method": true, "net_moment_μB_per_formula_unit": 0.0, "dimensions_of_bonding": 2, "is_polar": false, "nearest_neighbours_Å": {"Ag–F": 2.29, "Ag–Br": 2.59}, "neighbours": {"Ag1": "1 F at 2.46 Å and 5 Br (2 at 2.59, 2 at 2.60 and 1 at 3.28 Å) [AgFBr₅ octahedron, uneven bonds, angles 87 to 95°]", "Ag2": "3 F (2 at 2.29 and 1 at 2.38 Å) and 3 Br (2 at 2.66 and 1 at 2.95 Å)", "Br1": "4 Ag at 2.66 Å", "Br2": "3 Ag (2 at 2.59 and 1 at 3.28 Å, the nearest two 92° apart)", "Br3": "3 Ag (2 at 2.60 and 1 at 2.95 Å, the nearest two 91° apart)", "F": "4 Ag (2 at 2.29, 1 at 2.38 and 1 at 2.46 Å)"}, "shortest_distances_of_other_pairs_Å": {"Ag–Ag": 3.64}, "lowest_mixture_of_other_formulas": [{"formula": "Ag3Br4", "space_group": "C2/m", "share_of_atoms": 0.636, "formation_energy_eV_per_atom": -0.397, "structure_is_by_analogy": true}, {"formula": "AgF2", "space_group": "Pbca", "share_of_atoms": 0.273, "formation_energy_eV_per_atom": -1.343, "structure_is_from": "the Materials Project"}, {"formula": "Br2", "share_of_atoms": 0.091}], "energy_above_that_mixture_meV_per_atom": 8}, "notes_on_the_results": {"notes": ["The crystal's relaxation began in space group P-1 with 11 atoms in the primitive cell, and ended within 0.03 Å of the higher symmetry of space group C2/m.", "Through its 5 Br and 1 F, Ag1 shares edges with 6 Ag, and a corner with 1 Ag (Ag–F–Ag 133°). Through its 3 Br and 3 F, Ag2 shares edges with 7 Ag, and corners with 3 Ag (Ag–F/Br–Ag 133 to 180°).", "The strongest bonds, judged by their lengths, form layers, and the shortest contact between those is Ag–Br at 3.28 Å.", "Another structure of this formula, one from Alexandria in space group P-1, lies 4 meV per atom above the crystal, which counts as a tie, and has nearly the same volume."]}, "run_times": {"relaxation_and_ground_state": ["The learned potential PET-MAD, first guess at the structure, which DFT may not use (11 atoms): 16 s on 4 vCPUs (AMD EPYC).", "r²SCAN+rVV10 single point, 22 runs: from 7 s (11 atoms, 80 k-points, light settings) to 89 s (44 atoms, 30 k-points, spin-polarised, light settings) on 16 vCPUs, summing to 8.2 min.", "r²SCAN+rVV10 relaxation, 8 runs: from 26 s (11 atoms, 160 k-points, 13 steps) to 2.6 min (11 atoms, 416 k-points, spin-polarised, 6 steps) on 16 vCPUs, summing to 13 min.", "r²SCAN+rVV10 single point with band energies (22 atoms, 208 k-points, bands at 299 k-points, spin-polarised): 74 s on 16 vCPUs (AMD EPYC).", "Together these used 5.9 vCPU-hours."]}}